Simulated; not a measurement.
{"formula": "BiO(IO3)", "space_group": "Pca2_1", "property": "band gap under pressure", "method": {"name": "r²SCAN+rVV10, from cells of slightly less and more volume with the shape and atoms relaxed, at 0 K", "program": "dft", "known_error": "In our tests of r²SCAN on nine mostly stiff crystals without moments, the gap's dE/d ln V was on average 1.0 eV from the measured one and its dE/dP 7 meV per GPa, though a soft crystal's error per GPa can be many times that."}, "notes": ["Its molecules, chains or layers are only weakly bound to one another, so the modulus, and any slope per GPa, is rough.", "The slopes leave out spin–orbit coupling, which can change them.", "The remaining notes are on the crystal's structure and ground state.", "Without spin–orbit coupling, a wide gap in r²SCAN+rVV10 of an oxide of Bi is typically within about 10% of the measured edge of absorption.", "With spin–orbit coupling a gap in r²SCAN+rVV10 is usually too narrow, so it needn't be nearer the real one than the gap without."], "values": {"gap_slope_with_pressure_meV_per_GPa": -44.9, "gap_slope_with_log_volume_eV": 3.03, "least_direct_gap_slope_with_log_volume_eV": 3.02, "hydrostatic_bulk_modulus_GPa": 67.4}, "structure": {"cell": {"a": 5.621, "b": 11.016, "c": 5.702}, "sites": [["Bi", "4a", 0.016, 0.1102, 0], ["I", "4a", 0.0021, 0.368, 0.4776], ["O", "4a", 0.1177, 0.2189, 0.3859], ["O", "4a", 0.1531, 0.7017, 0.227], ["O", "4a", 0.2398, 0.001, 0.7359], ["O", "4a", 0.2418, 0.4315, 0.1342]], "relaxed_in": "r²SCAN+rVV10", "starting_structure": "a measured one from the Crystallography Open Database"}, "ground_state": {"method": "r²SCAN+rVV10", "program": "dft", "energy_above_hull_meV_per_atom": 0, "band_gap_eV": 2.77, "band_gap_with_spin_orbit_eV": 2.54, "magnetic_order": "none"}, "notes_on_the_results": {"notes": ["With 2% less and more volume (steps of 0.02 in ln V), and the shape and atoms relaxed, the pressure changes by +1.45 and −1.25 GPa, which is a bulk modulus of 67.4 GPa. Each 1% of volume changes a by 0.30%, b by 0.40% and c by 0.29%.", "The r²SCAN+rVV10 gap changes by −63 meV when squeezed and by +58 meV when stretched, so dE/d ln V is 3.03 eV and dE/dP is −44.9 meV per GPa.", "The least direct gap changes by −63 meV when squeezed and by +58 meV when stretched, so its dE/d ln V is 3.02 eV and its dE/dP is −44.8 meV per GPa."]}, "run_times": {"this_property": ["r²SCAN+rVV10 relaxation in a fixed cell, 6 runs (24 atoms, 120 k-points): from 20 s (1 step) to 85 s (8 steps) on 16 vCPUs (AMD EPYC), summing to 4.8 min.", "r²SCAN+rVV10 single point with band energies, 3 runs (24 atoms): from 11 s (24 k-points, bands at 32 k-points) to 27 s (24 k-points, bands at 78 k-points) on 16 vCPUs (AMD EPYC), summing to 61 s.", "Together these used 93 vCPU-minutes."]}}